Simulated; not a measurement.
{"formula": "LaRh2Al2", "space_group": "I4/mmm", "property": "plasma frequency and Fermi velocity", "method": {"name": "r²SCAN", "program": "The DFT code and BoltzTraP2 26.3.1", "known_error": "In our tests on 28 metals, its plasma frequencies missed the measured ones by 13% in the median and were mostly too high, most of all in the magnets Fe and FeSn, at 1.7 and 2.6 times the measured."}, "notes": ["BoltzTraP2 interpolated the bands from 525 irreducible k-points. The sums over the Fermi surface are at 300 K, without spin–orbit coupling. The plasma frequency is Drude's, unscreened. All electrons are taken to have one mean free path λ, which isn't calculated. Correlations that make electrons heavier are left out."], "caution": "The crystal's structure or ground state is in some doubt; see the notes after the results.", "values": {"plasma_frequency_eV": 4.86, "rms_fermi_velocity_1e5_m_per_s": 5.77, "resistivity_times_mean_free_path_1e-16_ohm_m2": 12.5, "lowest_plasma_frequency_eV": 4.09, "highest_plasma_frequency_eV": 5.21, "resistivity_times_mean_free_path_along_best_axis_1e-16_ohm_m2": 10.8, "resistivity_times_mean_free_path_along_worst_axis_1e-16_ohm_m2": 18.2}, "structure": {"cell": {"a": 4.05, "c": 11.46}, "sites": [["La", "2a", 0, 0, 0], ["Rh", "4e", 0, 0, 0.379], ["Al", "4d", 0, 0.5, 0.25]], "relaxed_in": "r²SCAN", "starting_structure": "a calculated one from the Alexandria database"}, "ground_state": {"method": "r²SCAN", "program": "dft", "energy_above_hull_meV_per_atom": 85, "magnetic_order": "none"}, "notes_on_the_results": {"notes": ["The plasma frequency is 5.21 eV in the ab plane and 4.09 along c, with a root mean square of 4.86. On their own k-mesh, these sums have 0.51 states per eV and atom at the Fermi level.", "The resistivity times λ is 10.8 × 10⁻¹⁶ Ω m² in the ab plane and 18.2 along c, with a harmonic mean of 12.5.", "The remaining notes are on the crystal's structure and ground state.", "Another structure of this formula, one from OQMD in space group P4/nmm, lies 42 meV per atom below the crystal."]}, "run_times": {"this_property": ["r²SCAN single point with band energies, 4 runs (5 atoms, 512 k-points): from 13 s (bands at 87 k-points) to 27 s (bands at 320 k-points) on 4 vCPUs (Intel Xeon), summing to 79 s.", "r²SCAN single point with band energies (5 atoms, 512 k-points, bands at 525 k-points): 4 s on 16 vCPUs (AMD EPYC).", "BoltzTraP2, band interpolation and Boltzmann transport, 3 runs (5 atoms, 5 bands): from 7 s (87 irreducible k-points) to 10 s (525 irreducible k-points) on 4 vCPUs (AMD EPYC), summing to 25 s.", "Together these used 8.0 vCPU-minutes."]}}